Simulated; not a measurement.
{"material": "FeCo₂Si on 6H-SiC(0001)", "family": "contacts to silicon carbide", "design": {"semiconductor": "6H-SiC", "face": "(0001)", "contact": "FeCo2Si"}, "name": "FeCo₂Si on 6H-SiC(0001)", "semiconductor": "6H-SiC", "semiconductor_face": "(0001)", "contact": "FeCo2Si", "contact_structure": "Heusler type", "contact_space_group": "Fm-3m", "spin": "parallel moments", "terminating_element": null, "segregated_element": null, "method": "Periodic cells of alternating semiconductor and contact, each with two interfaces and its own orientation of the contact, which takes the strain. The learned potential PET-MAD chose each cell's endings and arrangement. Our DFT code then relaxed all but the semiconductor's middle in r²SCAN (PAW, 480 eV). A barrier joins r²SCAN's Fermi level to the bulk's HSE06 band edges through the electrostatic potential in that middle, with spin–orbit coupling in the valence edge. It is the named face's, and the interface energy is the mean of that face's and the opposite one's. The interface energy is against the bulk semiconductor and the strained contact, whose strain energy is the learned potential's, at the chemical potentials given, which are in the middle of any range that is left free, and against the pure element for any added atoms. That with no reservoir has each cell at the potentials that favour it least, of those that the two crystals allow. A relaxation has settled once its forces are under 0.12 eV/Å and the next step promises under 0.03 eV, or once they are under 0.35 eV/Å and two steps have gained under 0.03 eV.", "check_against_measurements": {"summary": "This method failed its comparison with measurements on such contacts. Against 8 published barriers of cleanly laid or reacted contacts on bare 6H-SiC, it was 0.39 eV off (root mean square), and 0.18 eV too high on average. Seven more, on oxygen-covered 3C-SiC, were 0.71 eV too low. Over all 15, the difference between two contacts was 0.51 eV off, which is worse than the 0.41 eV of predicting none, and had the right sign in only 12 of 23 pairs that differ by 0.2 eV or more. Most compounds, and interface energies, are unchecked. The calculated gaps are 0.11 to 0.14 eV under the measured ones in Hara's thesis (Kyoto University). So these values are this method's, and aren't known to be a real contact's.", "properties": {}}, "notes": ["on this polar face the barrier is rough, as the potential's slope in the semiconductor's middle is followed in a straight line to the face", "every interface is clean and at 0 K; the search lets the outer 3 to 4 Å of each crystal mix, which for a reactive metal can take up most or all of the contact, as that may be only 11 Å thick", "the search is short and can miss the lowest arrangement, and the barriers have no image lowering or band bending", "the k-mesh is shifted to leave out the zone's centre, so states at a band's very edge aren't sampled; a negative barrier means that the Fermi level lies in the band, and its size is rough", "VASP supplied the band edges' small steps from the k-mesh to the true extrema, and the spin–orbit shift", "the learned potential has no spin; in r²SCAN the moments were set parallel and no other order was tried, though the real crystal may be antiferromagnetic or nonmagnetic", "the search could add or remove outer atoms, so the element that meets the contact needn't be the one that usually ends this face"], "caution": "Some of these results are doubtful; see the notes after them.", "electron_barrier_eV": 0.8, "hole_barrier_eV": 2.11, "hse06_band_gap_eV": 2.91, "interface_energy_J_per_m2": 3.42, "interface_energy_with_no_reservoir_J_per_m2": 3.86, "values_are": "means over the cells", "cells_without_a_result": 0, "barrier_standard_error_eV": 0.27, "barrier_standard_error_is": "from the 0.27 eV by which such a contact's cells usually scatter", "chemical_potentials_against_the_elements_eV": {"Si": -0.36, "C": -0.36, "Fe": -0.68, "Co": -0.34}, "cells": [{"contact_face": "(111)", "contact_strains_percent": [2.8, 2.8], "area_angstrom2": 57.4, "formula": "C56Co34Fe16Si80", "electron_barrier_eV": 0.8, "hole_barrier_eV": 2.11, "interface_energy_J_per_m2": 3.42, "rough_electron_barrier_at_the_opposite_face_eV": 0.8, "k_mesh": [4, 4, 1], "largest_force_eV_per_angstrom": 1.036, "relaxation_settled": false, "thickest_mixed_layer_angstrom": 2.1, "contact_atoms": 66, "contact_atoms_over_3.6_angstrom_from_the_semiconductors": 31, "structure_from_the_learned_potential": {"lattice_angstrom": [[-1.538, 7.993, 0.0], [-6.153, -5.329, 0.0], [-0.598, 3.723, 34.192]], "species": ["Fe", "Fe", "Fe", "Fe", "Co", "Co", "Co", "Co", "Si", "Si", "Si", "Si", "Fe", "Co", "Co", "Fe", "Co", "Co", "Fe", "Fe", "Co", "Si", "Si", "Si", "Si", "Si", "Si", "Si", "C", "C", "C", "C", "C", "C", "C", "Si", "Si", "Si", "Si", "Si", "Si", "Si", "C", "C", "C", "C", "C", "C", "C", "Si", "Si", "Si", "Si", "Si", "Si", "Si", "C", "C", "C", "C", "C", "C", "C", "Si", "Si", "Si", "Si", "Si", "Si", "Si", "C", "C", "C", "C", "C", "C", "C", "Si", "Si", "Si", "Si", "Si", "Si", "Si", "C", "C", "C", "C", "C", "C", "C", "Si", "Si", "Si", "Si", "Si", "Si", "Si", "C", "C", "C", "C", "C", "C", "C", "Si", "Si", "Si", "Si", "Si", "Si", "Si", "C", "C", "C", "C", "C", "C", "C", "Si", "Si", "Si", "Si", "Si", "Si", "Si", "C", "C", "C", "C", "C", "C", "C", "Si", "Si", "Si", "Si", "Si", "Si", "Si", "Co", "Co", "Co", "Co", "Co", "Co", "Co", "Si", "Si", "Si", "Si", "Si", "Co", "Co", "Fe", "Fe", "Fe", "Fe", "Co", "Co", "Co", "Co", "Si", "Si", "Si", "Si", "Co", "Co", "Co", "Co", "Fe", "Fe", "Fe", "Fe", "Co", "Co", "Co", "Co", "Si", "Si", "Si", "Si", "Co", "Co", "Co", "Co"], "cartesian_positions_angstrom": [[-4.078, 0.694, -13.789], [-1.757, 6.764, -13.78], [-6.619, -2.312, -13.638], [-4.6, 4.361, -13.405], [-5.98, 2.231, -12.95], [-1.614, 0.814, -13.299], [-4.376, -1.447, -13.165], [-2.104, 4.424, -13.049], [-6.149, -0.029, -12.851], [-1.976, -1.615, -12.468], [-5.252, -3.535, -12.382], [-3.607, 2.444, -12.387], [-1.521, 2.306, -11.402], [-0.322, 0.18, -11.3], [-2.756, 0.218, -11.238], [-1.423, 5.9, -11.214], [-4.981, 0.901, -11.145], [-5.915, -1.495, -11.164], [-3.598, -2.236, -11.04], [-5.472, 3.289, -10.953], [-3.197, 4.225, -10.968], [-5.862, -3.484, -9.907], [-3.301, 2.033, -9.901], [-1.634, -1.208, -9.914], [-1.407, 4.254, -9.734], [-6.41, 1.77, -9.71], [-4.444, -0.71, -9.721], [-4.635, 4.471, -9.412], [-6.116, -3.543, -7.951], [-3.11, 1.813, -7.95], [-1.552, -0.931, -7.953], [-6.194, 1.762, -7.848], [-4.601, -0.856, -7.856], [-1.511, 4.413, -7.862], [-4.614, 4.445, -7.644], [-0.031, 0.006, -7.286], [-1.536, 2.639, -7.291], [-3.055, 0.021, -7.289], [-6.151, -0.003, -7.223], [-4.636, 2.631, -7.194], [-3.037, 5.333, -7.192], [-4.639, -2.633, -7.191], [-4.631, -2.652, -5.32], [-6.154, -0.002, -5.34], [-3.067, 0.004, -5.376], [-4.621, 2.646, -5.321], [-0.012, 0.008, -5.375], [-1.542, 2.653, -5.378], [-3.057, 5.335, -5.32], [-6.164, -3.553, -4.717], [-1.53, 4.429, -4.714], [-4.61, -0.877, -4.714], [-6.167, 1.774, -4.715], [-1.536, -0.88, -4.717], [-3.072, 1.769, -4.718], [-4.615, 4.441, -4.714], [-6.153, -3.553, -2.831], [-1.538, 4.441, -2.831], [-4.615, -0.888, -2.831], [-6.153, 1.776, -2.831], [-1.538, -0.888, -2.831], [-3.077, 1.776, -2.831], [-4.615, 4.441, -2.831], [-1.538, 0.888, -2.204], [-3.077, 3.553, -2.204], [-6.153, -1.776, -2.204], [-1.538, 6.217, -2.204], [-3.077, -1.776, -2.204], [-4.615, 0.888, -2.204], [-6.153, 3.553, -2.204], [-1.538, 0.888, -0.317], [-3.077, 3.553, -0.317], [-6.153, -1.776, -0.317], [-1.538, 6.217, -0.317], [-3.077, -1.776, -0.317], [-4.615, 0.888, -0.317], [-6.153, 3.553, -0.317], [-4.615, -2.664, 0.314], [-6.153, 0.0, 0.314], [-3.077, 0.0, 0.314], [-4.615, 2.664, 0.314], [0.0, 0.0, 0.314], [-1.538, 2.664, 0.314], [-3.077, 5.329, 0.314], [-4.615, -2.664, 2.206], [-6.153, 0.0, 2.206], [-3.077, 0.0, 2.206], [-4.615, 2.664, 2.206], [0.0, 0.0, 2.206], [-1.538, 2.664, 2.206], [-3.077, 5.329, 2.206], [-1.538, 0.888, 2.831], [-3.077, 3.553, 2.831], [-6.153, -1.776, 2.831], [-1.538, 6.217, 2.831], [-3.077, -1.776, 2.831], [-4.615, 0.888, 2.831], [-6.153, 3.553, 2.831], [-1.537, 0.892, 4.731], [-3.082, 3.556, 4.723], [-6.154, -1.782, 4.721], [-1.532, 6.22, 4.721], [-3.072, -1.778, 4.726], [-4.619, 0.886, 4.726], [-6.152, 3.555, 4.725], [-6.147, -3.554, 5.354], [-1.539, 4.442, 5.332], [-4.616, -0.898, 5.336], [-6.152, 1.785, 5.349], [-1.53, -0.888, 5.342], [-3.085, 1.781, 5.34], [-4.62, 4.441, 5.357], [-4.617, -0.902, 7.222], [-1.536, 4.442, 7.219], [-3.092, 1.784, 7.234], [-1.525, -0.891, 7.24], [-6.154, 1.794, 7.253], [-6.14, -3.553, 7.264], [-4.627, 4.44, 7.272], [-1.538, 2.661, 7.825], [-3.084, -0.007, 7.812], [-6.14, 0.011, 7.826], [-3.077, 5.318, 7.847], [-7.69, 2.669, 7.899], [-4.627, 2.669, 7.91], [-4.612, -2.652, 7.927], [-1.526, 2.652, 9.689], [-3.081, -0.012, 9.679], [-6.121, 0.018, 9.687], [-3.087, 5.306, 9.732], [-4.652, 2.654, 9.838], [-7.685, 2.658, 9.85], [-4.59, -2.649, 9.854], [-1.463, 4.446, 10.22], [-3.072, 1.722, 10.295], [-1.593, -0.912, 10.3], [-6.159, -3.543, 10.436], [-4.605, -0.759, 10.451], [-4.591, 4.427, 10.518], [-6.182, 1.698, 10.542], [-1.678, 2.737, 11.75], [-2.728, 5.26, 11.814], [-4.325, 2.468, 11.998], [-0.718, 0.079, 12.064], [-4.744, -2.402, 11.972], [-4.508, 0.037, 12.733], [-6.545, 1.328, 12.787], [-6.547, -1.005, 12.852], [-2.667, -1.326, 12.901], [-6.316, 3.469, 12.903], [-2.538, 1.078, 13.133], [-2.592, 3.38, 13.823], [-4.471, 4.519, 13.536], [-6.49, -3.223, 13.586], [-4.557, 1.974, 14.378], [-0.72, -0.096, 14.501], [-2.196, 5.612, 13.996], [-4.634, -1.787, 14.32], [-6.091, 0.109, 14.849], [-2.051, 1.731, 15.281], [-6.357, 3.853, 15.096], [-2.534, -1.727, 15.253], [-4.288, 3.953, 15.862], [-7.825, 1.038, 16.12], [-4.049, 0.101, 15.903], [-6.332, -2.34, 15.712], [-5.734, 2.017, 16.591], [-2.047, 4.087, 16.178], [-4.375, -2.31, 16.792], [-1.926, -0.09, 16.794], [-6.013, -0.346, 17.215], [-3.369, 2.064, 17.104], [-7.64, 3.496, 16.845], [-3.609, 5.688, 17.476], [-4.795, 3.752, 18.102], [-7.596, 1.422, 18.274], [-3.762, -0.193, 18.342], [-6.787, -2.574, 18.038], [-5.282, 1.502, 18.848], [-2.144, 4.398, 18.617], [-4.473, -2.219, 19.041], [-1.601, 0.685, 18.931], [-6.136, -0.582, 19.581], [-3.127, 2.427, 19.426], [-6.913, 3.541, 19.163], [-3.477, 6.414, 19.636]]}, "structure_relaxed_in_r2scan": {"lattice_angstrom": [[-1.538, 7.993, 0.0], [-6.153, -5.329, 0.0], [-0.628, 3.659, 34.61]], "species": ["Fe", "Fe", "Fe", "Fe", "Co", "Co", "Co", "Co", "Si", "Si", "Si", "Si", "Fe", "Co", "Co", "Fe", "Co", "Co", "Fe", "Fe", "Co", "Si", "Si", "Si", "Si", "Si", "Si", "Si", "C", "C", "C", "C", "C", "C", "C", "Si", "Si", "Si", "Si", "Si", "Si", "Si", "C", "C", "C", "C", "C", "C", "C", "Si", "Si", "Si", "Si", "Si", "Si", "Si", "C", "C", "C", "C", "C", "C", "C", "Si", "Si", "Si", "Si", "Si", "Si", "Si", "C", "C", "C", "C", "C", "C", "C", "Si", "Si", "Si", "Si", "Si", "Si", "Si", "C", "C", "C", "C", "C", "C", "C", "Si", "Si", "Si", "Si", "Si", "Si", "Si", "C", "C", "C", "C", "C", "C", "C", "Si", "Si", "Si", "Si", "Si", "Si", "Si", "C", "C", "C", "C", "C", "C", "C", "Si", "Si", "Si", "Si", "Si", "Si", "Si", "C", "C", "C", "C", "C", "C", "C", "Si", "Si", "Si", "Si", "Si", "Si", "Si", "Co", "Co", "Co", "Co", "Co", "Co", "Co", "Si", "Si", "Si", "Si", "Si", "Co", "Co", "Fe", "Fe", "Fe", "Fe", "Co", "Co", "Co", "Co", "Si", "Si", "Si", "Si", "Co", "Co", "Co", "Co", "Fe", "Fe", "Fe", "Fe", "Co", "Co", "Co", "Co", "Si", "Si", "Si", "Si", "Co", "Co", "Co", "Co"], "cartesian_positions_angstrom": [[-3.898, 0.602, -13.862], [-1.712, 6.913, -13.944], [-6.828, -2.308, -13.853], [-4.621, 4.376, -13.514], [-5.825, 2.203, -13.149], [-1.549, 0.851, -13.29], [-4.486, -1.538, -13.312], [-2.177, 4.591, -13.21], [-6.151, -0.043, -12.87], [-2.038, -1.544, -12.517], [-5.329, -3.549, -12.434], [-3.536, 2.419, -12.415], [-1.487, 2.295, -11.313], [-0.301, 0.173, -11.252], [-2.759, 0.211, -11.202], [-1.398, 5.919, -11.221], [-4.976, 0.884, -11.166], [-5.96, -1.496, -11.177], [-3.651, -2.248, -11.082], [-5.464, 3.263, -11.044], [-3.194, 4.212, -11.022], [-5.78, -3.466, -9.876], [-3.347, 2.05, -9.882], [-1.636, -1.238, -9.898], [-1.437, 4.294, -9.722], [-6.361, 1.757, -9.708], [-4.485, -0.73, -9.729], [-4.63, 4.459, -9.456], [-6.108, -3.543, -7.943], [-3.109, 1.814, -7.945], [-1.556, -0.931, -7.949], [-6.179, 1.763, -7.846], [-4.611, -0.864, -7.859], [-1.518, 4.424, -7.855], [-4.615, 4.442, -7.672], [-0.02, -0.0, -7.296], [-1.532, 2.65, -7.294], [-3.068, 0.016, -7.297], [-6.152, -0.004, -7.225], [-4.628, 2.64, -7.194], [-3.048, 5.332, -7.195], [-4.63, -2.639, -7.192], [-4.626, -2.652, -5.318], [-6.153, -0.002, -5.339], [-3.065, 0.004, -5.379], [-4.621, 2.644, -5.317], [-0.01, 0.007, -5.38], [-1.537, 2.654, -5.375], [-3.065, 5.336, -5.319], [-6.161, -3.555, -4.721], [-1.534, 4.433, -4.718], [-4.609, -0.876, -4.717], [-6.169, 1.774, -4.717], [-1.534, -0.877, -4.72], [-3.069, 1.768, -4.722], [-4.616, 4.437, -4.715], [-6.153, -3.553, -2.831], [-1.538, 4.441, -2.831], [-4.615, -0.888, -2.831], [-6.153, 1.776, -2.831], [-1.538, -0.888, -2.831], [-3.077, 1.776, -2.831], [-4.615, 4.441, -2.831], [-1.538, 0.888, -2.204], [-3.077, 3.553, -2.204], [-6.153, -1.776, -2.204], [-1.538, 6.217, -2.204], [-3.077, -1.776, -2.204], [-4.615, 0.888, -2.204], [-6.153, 3.553, -2.204], [-1.538, 0.888, -0.317], [-3.077, 3.553, -0.317], [-6.153, -1.776, -0.317], [-1.538, 6.217, -0.317], [-3.077, -1.776, -0.317], [-4.615, 0.888, -0.317], [-6.153, 3.553, -0.317], [-4.615, -2.664, 0.314], [-6.153, 0.0, 0.314], [-3.077, 0.0, 0.314], [-4.615, 2.664, 0.314], [0.0, 0.0, 0.314], [-1.538, 2.664, 0.314], [-3.077, 5.329, 0.314], [-4.615, -2.664, 2.206], [-6.153, 0.0, 2.206], [-3.077, 0.0, 2.206], [-4.615, 2.664, 2.206], [0.0, 0.0, 2.206], [-1.538, 2.664, 2.206], [-3.077, 5.329, 2.206], [-1.538, 0.888, 2.831], [-3.077, 3.553, 2.831], [-6.153, -1.776, 2.831], [-1.538, 6.217, 2.831], [-3.077, -1.776, 2.831], [-4.615, 0.888, 2.831], [-6.153, 3.553, 2.831], [-1.538, 0.89, 4.724], [-3.078, 3.55, 4.72], [-6.151, -1.779, 4.717], [-1.536, 6.22, 4.716], [-3.076, -1.781, 4.722], [-4.618, 0.89, 4.717], [-6.149, 3.556, 4.72], [-6.146, -3.554, 5.347], [-1.538, 4.442, 5.333], [-4.613, -0.891, 5.339], [-6.153, 1.783, 5.344], [-1.534, -0.889, 5.342], [-3.083, 1.776, 5.345], [-4.614, 4.439, 5.357], [-4.614, -0.899, 7.219], [-1.534, 4.44, 7.216], [-3.089, 1.783, 7.233], [-1.526, -0.894, 7.233], [-6.159, 1.79, 7.234], [-6.133, -3.548, 7.245], [-4.624, 4.435, 7.266], [-1.534, 2.656, 7.825], [-3.078, -0.007, 7.827], [-6.138, 0.011, 7.832], [-3.074, 5.32, 7.852], [-7.688, 2.67, 7.885], [-4.632, 2.658, 7.903], [-4.609, -2.647, 7.921], [-1.522, 2.646, 9.679], [-3.075, -0.012, 9.694], [-6.124, 0.014, 9.693], [-3.072, 5.321, 9.738], [-4.654, 2.645, 9.821], [-7.667, 2.653, 9.807], [-4.59, -2.638, 9.838], [-1.466, 4.441, 10.232], [-3.074, 1.729, 10.304], [-1.571, -0.891, 10.334], [-6.156, -3.566, 10.41], [-4.606, -0.761, 10.471], [-4.6, 4.432, 10.466], [-6.182, 1.698, 10.552], [-1.66, 2.733, 11.737], [-2.797, 5.194, 11.864], [-4.298, 2.553, 12.05], [-0.803, -0.027, 12.22], [-4.809, -2.454, 11.972], [-4.548, -0.008, 12.735], [-6.537, 1.319, 12.811], [-6.575, -0.992, 12.839], [-2.702, -1.34, 12.976], [-6.412, 3.497, 12.937], [-2.603, 1.094, 13.08], [-2.616, 3.395, 13.84], [-4.528, 4.496, 13.653], [-6.61, -3.137, 13.691], [-4.693, 2.001, 14.414], [-0.786, -0.007, 14.606], [-2.192, 5.636, 14.076], [-4.656, -1.851, 14.372], [-6.184, -0.116, 15.033], [-2.304, 1.685, 15.294], [-6.453, 3.791, 15.17], [-2.508, -1.753, 15.387], [-4.443, 3.987, 16.045], [-7.773, 1.148, 16.203], [-4.037, -0.017, 16.02], [-6.591, -2.484, 15.878], [-5.564, 1.862, 16.703], [-2.194, 4.247, 16.477], [-4.555, -2.325, 16.882], [-1.866, 0.02, 16.939], [-6.125, -0.426, 17.465], [-3.325, 2.146, 17.384], [-7.365, 3.423, 17.188], [-3.858, 5.857, 17.675], [-4.738, 3.843, 18.416], [-7.745, 1.276, 18.434], [-3.824, -0.113, 18.509], [-6.939, -2.677, 18.231], [-5.352, 1.584, 19.048], [-2.223, 4.35, 18.996], [-4.61, -2.216, 19.17], [-1.59, 0.54, 19.144], [-6.107, -0.51, 19.87], [-3.11, 2.274, 19.765], [-6.921, 3.556, 19.552], [-3.684, 6.337, 19.933]]}}], "notes_on_the_results": {"notes": ["the relaxation of cell 1 stopped before it had settled, so those values aren't a fully relaxed interface's", "in its cell the two crystals have mixed, so the interface isn't abrupt: the barrier there is that of the mixed layer found, and not of the contact's own crystal and face, and the interface energy includes the heat of that reaction, as far as this thin cell and short search let it go", "the search could add or remove atoms at the chemical potentials given, as if from a reservoir, and the interface energy includes what that gained; had the two crystals been their only source, with pure elements left over, the same cells would give 3.86 J/m², or less if those elements reacted in turn"]}, "run_times": ["structure search with the learned potential PET-MAD (186 atoms): 1,040 s on 16 vCPUs (AMD EPYC).", "r²SCAN relaxation in our DFT code (186 atoms): 4,455 s on 16 vCPUs (Intel Xeon).", "r²SCAN single point in our DFT code (186 atoms): 35,978 s on 16 vCPUs (Intel Xeon)."]}